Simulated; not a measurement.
{"formula": "PbTiO3", "space_group": "R-3c", "property": "refractive index and optical absorption", "method": {"name": "r²SCAN by independent particles, moved to HSE06's gap, without excitons, local fields, phonons or spin–orbit coupling", "program": "dft", "known_error": "In our tests on 54 crystals with direct gaps over 1.2 eV, it missed the refractive index measured below the gap by 3% on average, while Abbe numbers were about a quarter too high, and absorption near the edge was often only half the measured."}, "notes": ["If p, d or f levels of Pb form a band edge, spin–orbit coupling mixes them, which can brighten a weak or forbidden transition, though not one that parity forbids.", "The onsets share the error of HSE06's gap. In our tests on 25 oxides of early transition metals to which it gave 2 to 4 eV, HSE06 missed the measured gap, mostly an edge of absorption, by 0.4 eV on average, and was usually too wide.", "Coordinates of k are in the reciprocal axes of the conventional cell.", "The remaining notes are on the crystal's structure and ground state.", "A real form can lie above another if it is made at high pressure or temperature. DFT can also misrank two forms, as r²SCAN puts rutile above anatase, and hcp Co above bcc.", "The gap in r²SCAN is typically 20 to 30% too narrow, by our tests."], "caution": "The crystal's structure or ground state is in some doubt; see the notes after the results.", "structure": {"cell": {"a": 5.567, "c": 13.618}, "sites": [["Pb", "6a", 0, 0, 0.25], ["Ti", "6b", 0, 0, 0], ["O", "18e", 0.4816, 0, 0.25]], "relaxed_in": "r²SCAN", "starting_structure": "a calculated one from the Open Quantum Materials Database"}, "values": {"refractive_index_at_long_wavelengths": 2.61, "electronic_permittivity": 6.82, "refractive_index_at_589_nm": 2.76, "refractive_index_at_589_nm_by_polarisation": {"across c": 2.76, "along c": 2.75}, "birefringence_at_long_wavelengths": 0.006, "birefringence_at_589_nm": 0.008, "abbe_number": null, "onset_of_direct_absorption_at_1_per_μm_eV": 3.31, "onset_above_band_gap_eV": 0.63, "onset_of_direct_absorption_at_10_per_μm_eV": 3.87, "direct_absorption_at_589_nm_per_μm": 0, "efficiency_of_an_ideal_solar_cell_0.5_μm_thick_by_direct_absorption_percent": 2.5}, "measured": ["Measured on PbTiO3 (P4mm): electronic permittivity 7 (300 K).", "Measured on PbTiO3 (P4mm): electronic permittivity 6.25.", "Measured on PbTiO3 (tetragonal, P4mm): refractive index 2.75 (at 589 nm).", "Measured on PbTiO3 (P4mm): refractive index 2.52 (in the basal plane, n_infinity, electronic long-wavelength limit).", "Measured on PbTiO3 (P4mm): refractive index 2.7744 (at 488 nm, along c, 298 K).", "Measured on PbTiO3 (P4mm): refractive index 2.668 (ceramic, at 633 nm, 300 K, ellipsometry).", "Measured on PbTiO3 (tetragonal, P4mm): refractive index 2.5715 (in the basal plane, 293 K).", "Measured on PbTiO3 (P4mm): refractive index 2.5623 (at 1152 nm, along c, 298 K).", "Measured on PbTiO3 (P4mm): refractive index 2.5637 (at 1152 nm, in the basal plane, 298 K).", "Measured on PbTiO3 (P4mm): refractive index 2.52 (along c, n_infinity, electronic long-wavelength limit)."], "ground_state": {"method": "r²SCAN", "program": "dft", "energy_above_hull_meV_per_atom": 29, "magnetic_order": "none"}, "notes_on_the_results": {"notes": ["Every transition is moved up by 0.82 eV, which makes the least direct gap 2.69 eV, as in HSE06. That is also its band gap, to within 0.02 eV.", "The transition across r²SCAN's least direct gap, at the zone-boundary point k = (0, 0.5, 1), is forbidden or nearly so: its Kane energy 2|p|²/m is under 0.01 eV. The first transition at that point whose mean Kane energy is 1 eV or more lies 1.17 eV higher.", "Direct absorption that is under 1 per μm, but can still matter in a thick piece, begins at the least direct gap of 2.69 eV.", "The polarisations' onsets lie close together: their spread, from where one reaches 1 per μm to where all do, is 0.05 eV.", "Up to 10 eV, the mean ε₂, smoothed by 0.1 eV, has peaks of 12 at 5.1 eV, 9.1 at 6.6 eV, 9.9 at 7.8 eV and 8.2 at 8.8 eV.", "The mean index rises by 0.1212 from 656 to 486 nm, for an Abbe number of 14.5, which doesn't count, since the crystal absorbs at or near those wavelengths.", "Sunlight (AM1.5G) offers 4.2 mA/cm² above the band gap of 2.68 eV, of which a film 500 nm thick on a mirror, with no reflection at its front, absorbs 1.2. With only the radiative loss of a perfect absorber with that gap, a film's efficiency would be 2.5%.", "The remaining notes are on the crystal's structure and ground state.", "The crystal lies 29 meV per atom above another structure of this formula, a measured one (COD 2107521) in space group P4mm."]}, "run_times": {"this_property": ["HSE06 single point (10 atoms, 4×4×4 k-mesh): 9 s on 16 vCPUs (AMD EPYC).", "r²SCAN single point with independent-particle optics (10 atoms, 5×5×5 k-mesh, 83 bands, k·p interpolation between the k-points): 29 s on 4 vCPUs (AMD EPYC).", "r²SCAN single point with independent-particle optics (10 atoms, 5×5×5 k-mesh, 1 k-point for the optics, 25 empty bands): 7 s on 4 vCPUs (AMD EPYC).", "Together these used 4.8 vCPU-minutes."]}}